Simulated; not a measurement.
{"formula": "RaPbZrTiO6", "space_group": "P4mm", "property": "relaxed structure and formation energy", "method": {"name": "r²SCAN", "program": "dft", "known_error": "On oxides and halides in our tests, it missed measured formation enthalpies by 0.07 eV per atom and volumes by 1% on average."}, "notes": ["A learned potential took the relaxation's first steps, and DFT finished it. No distortion of lower symmetry was looked for, except any that an order of spins or orbitals brings, so the crystal may be unstable against one.", "The values with spin–orbit coupling rest on a further run, with no atom moved. All the others leave it out. In our tests on four compounds of Pb, formation energies lay 0.12 eV per atom below measured enthalpies on average without the coupling, and 0.03 below with it.", "The hull is built from a list of measured and predicted phases of these elements, in the same method. Most of those were relaxed by a learned potential and then loosely by DFT, which in a few left the potential's cell as it was.", "In our tests the cohesive energies of 22 transition metals missed by 0.4 eV per atom on average, and a compound carries its elements' errors in proportion.", "Without spin–orbit coupling, which lowers free atoms of Tl, Pb, Bi and Po, the cohesive energy is too high.", "A label such as O1 counts that element's sites, in the structure's order.", "Our list of phases has no other structure of this formula, so none was compared.", "Nearly all the compounds of Ra from which the hull is built are copies of like elements' compounds, so a missing competing phase is likelier than usual.", "Radium has no stable isotope, so this crystal is radioactive.", "The gap in r²SCAN is typically 20 to 30% too narrow, by our tests."], "structure": {"cell": {"a": 4.028, "c": 8.842}, "sites": [["Ra", "1a", 0, 0, 0], ["Pb", "1a", 0, 0, 0.4572], ["Zr", "1b", 0.5, 0.5, 0.7254], ["Ti", "1b", 0.5, 0.5, 0.2575], ["O", "1b", 0.5, 0.5, 0.0564], ["O", "1b", 0.5, 0.5, 0.5022], ["O", "2c", 0.5, 0, 0.2805], ["O", "2c", 0.5, 0, 0.7787]], "relaxed_in": "r²SCAN", "before_relaxation": {"source": "a guess, made by putting other elements into another crystal's structure, with its cell estimated from like compounds, by learned potentials and a fit to DFT's volumes", "space_group": "P4mm", "cell": {"a": 4.059, "c": 8.645}, "sites": [["Ra", "1a", 0, 0, 0], ["Pb", "1a", 0, 0, 0.4531], ["Zr", "1b", 0.5, 0.5, 0.7233], ["Ti", "1b", 0.5, 0.5, 0.2527], ["O", "1b", 0.5, 0.5, 0.0442], ["O", "1b", 0.5, 0.5, 0.496], ["O", "2c", 0.5, 0, 0.2724], ["O", "2c", 0.5, 0, 0.7734]]}}, "values": {"formation_energy_eV_per_atom": -2.993, "energy_above_hull_meV_per_atom": 39, "cohesive_energy_eV_per_atom": 6.16, "band_gap_eV": 1.86, "gap_is_direct": false, "least_direct_gap_eV": 2.52, "density_g_per_cm3": 7.74, "volume_Å3_per_atom": 14.34, "magnetic_order": "none", "formation_energy_with_spin_orbit_eV_per_atom": -2.961, "band_gap_with_spin_orbit_eV": 1.82, "least_direct_gap_with_spin_orbit_eV": 2.42, "dimensions_of_bonding": 3, "is_polar": true, "nearest_neighbours_Å": {"Ti–O": 1.78, "Zr–O": 1.97, "Pb–O": 2.55, "Ra–O": 2.81}, "neighbours": {"Ra": "12 O (4 at 2.81, 4 at 2.89 and 4 at 3.20 Å) [RaO₁₂ cuboctahedron]", "Pb": "8 O (4 at 2.55 and 4 at 2.88 Å)", "Zr": "5 O (1 at 1.97 and 4 at 2.07 Å) [ZrO₅ square pyramid]", "Ti": "6 O (1 at 1.78, 4 at 2.02 and 1 at 2.16 Å) [TiO₆ octahedron, uneven bonds, angles 84 to 96°]", "O1": "1 Ti at 1.78 Å and 4 Ra at 2.89 Å", "O2": "1 Zr at 1.97 Å, 1 Ti at 2.16 Å (Zr–O–Ti 180°) and 4 Pb at 2.88 Å", "O3": "2 Ti at 2.02 Å (168° apart), 2 Pb at 2.55 Å and 2 Ra at 3.20 Å", "O4": "2 Zr at 2.07 Å (154° apart) and 2 Ra at 2.81 Å"}, "shortest_distances_of_other_pairs_Å": {"Pb–Ti": 3.35, "Ra–Ti": 3.65, "Pb–Zr": 3.71, "Ra–Zr": 3.74}, "lowest_mixture_of_other_formulas": [{"formula": "PbTiO3", "space_group": "P4mm", "share_of_atoms": 0.5, "formation_energy_eV_per_atom": -2.544, "structure_is_from": "the Materials Project"}, {"formula": "RaZrO3", "space_group": "Pm-3m", "share_of_atoms": 0.5, "formation_energy_eV_per_atom": -3.519, "structure_is_by_analogy": true}], "energy_above_that_mixture_meV_per_atom": 39}, "notes_on_the_results": {"notes": ["Through its 12 O, Ra shares faces with 4 Ra, 1 Pb and 4 Ti, edges with 4 Zr, and corners with 4 Ra and 4 Pb. Through its 8 O, Pb shares faces with 1 Ra, 4 Pb and 4 Ti, and corners with 4 Ra, 4 Pb and 4 Zr. Through its 5 O, Zr shares edges with 4 Ra, and corners with 4 Pb, 4 Zr (Zr–O–Zr 154°) and 1 Ti. Through its 6 O, Ti shares faces with 4 Ra and 4 Pb, and corners with 1 Zr and 4 Ti (Ti–O–Ti 168°).", "The formation energy is relative to bcc Ra, fcc Pb, ω-Zr (lower in r²SCAN than its usual form), ω-Ti (lower in r²SCAN than its usual form) and O₂ molecules.", "The relaxed crystal is itself among the listed phases, one built by analogy with a form of BaPbZrTiO₆.", "No moments survive from a start with parallel spins.", "The band gap is indirect, from A to Γ. The least direct gap lies at Z."]}, "run_times": {"relaxation_and_ground_state": ["The learned potential PET-MAD, first guess at the structure, which DFT may not use (10 atoms): 10 s on 4 vCPUs (AMD EPYC).", "r²SCAN single point, 3 runs (10 atoms): from 12 s (75 k-points) to 34 s (64 k-points, spin-polarised) on 4 vCPUs (Intel Xeon), summing to 78 s.", "r²SCAN relaxation (10 atoms, 64 k-points, 12 steps): 2.1 min on 4 vCPUs (Intel Xeon).", "r²SCAN single point with band energies, 2 runs (10 atoms, 64 k-points): 25 s (bands at 22 k-points) and 30 s (bands at 63 k-points) on 4 vCPUs (Intel Xeon).", "r²SCAN+SOC single point with band energies (10 atoms, 75 k-points, bands at 12 k-points): 89 s on 4 vCPUs (Intel Xeon).", "Together these used 24 vCPU-minutes."]}}